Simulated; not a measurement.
{"formula": "Cs2KGdCl6", "space_group": "Fm-3m", "property": "orbital make-up of the electronic states", "method": {"name": "r²SCAN+rVV10, with Löwdin's projections of the states", "program": "our DFT code", "known_error": "In our tests on 61 crystals, our DFT code and VASP agreed within 0.05 eV on a centre and 1 point on a share nine times in ten, but another choice of orbitals often changes a share by 10 to 60% of itself, and typically moves a centre by 0.1 eV, or by 0.3 for an early metal's d and 0.7 for a metal's p."}, "notes": ["Our DFT code projects the states on free atoms' orbitals, made orthogonal by Löwdin's method, and our own script averages over energy, so counts and shares are approximate.", "A shell's centre is the mean energy of the middle 80% of its filled states, over all its element's atoms, and its marks are the means around their 10% and 90% points. Its count includes its share of the bonds, so a formally empty shell has one too.", "r²SCAN puts Gd's filled 4f states about 3 eV too high, and its empty ones too low.", "Energies are from the valence-band top, and states are counted down to −12 eV, or −17 for Cs 5p, K 3p, Gd 5d and Cl 3p. A shell may have gaps between its marks, so its centre is a mean and needn't be a level. Weight in a distant band can pull a mark far out, and the centre too.", "The shares of the highest filled and the lowest empty state are means over any states that are degenerate with them. Those within 0.3 eV can differ, since a flatter band nearby can outweigh that state.", "The rest of the states lies in shells that aren't named, such as most elements' outer s, or in no orbital, as between the atoms. Most metals' empty p shells aren't projected on, so their neighbours' counts and shares take in part of that weight.", "The empty d shell of Cs isn't projected on, so the other atoms' shares take in part of that weight.", "The d shell of Gd is wide enough to take in part of the neighbours' states, so its weight in the filled states can be too high.", "These states are calculated without spin–orbit coupling, which would split Cs 5p and Gd 4f.", "The remaining notes are on the crystal's structure and ground state.", "The gap of a halide in r²SCAN+rVV10 is typically 25 to 35% too narrow, by our tests.", "r²SCAN+rVV10 can choose the wrong magnetic order, or give one to a crystal that really has none."], "caution": "The crystal's structure or ground state is in some doubt; see the notes after the results.", "values": {"filled_shells": {"Cs 5p": {"electrons_per_atom": 6.0, "centre_eV": -6.06, "lower_mark_eV": -6.1, "upper_mark_eV": -6.0}, "K 3p": {"electrons_per_atom": 6.0, "centre_eV": -10.54, "lower_mark_eV": -10.7, "upper_mark_eV": -10.5}, "Gd 5d": {"electrons_per_atom": 1.7, "centre_eV": null, "lower_mark_eV": null, "upper_mark_eV": -1.2}, "Gd 4f": {"electrons_per_atom": 7.1, "centre_eV": -2.51, "lower_mark_eV": -2.6, "upper_mark_eV": -2.2}, "Cl 3p": {"electrons_per_atom": 5.6, "centre_eV": -0.82, "lower_mark_eV": -1.7, "upper_mark_eV": -0.2}}, "shares_within_0.3_eV_of_the_valence_band_top_percent": {"Cl 3p": 98, "Gd 4f": 1, "the rest": 1}, "shares_within_0.3_eV_of_the_conduction_band_bottom_percent": {"Gd 4f": 98, "Cl 3p": 1, "the rest": 1}, "shares_of_the_highest_filled_state_percent": {"Cl 3p": 100}, "shares_of_the_lowest_empty_state_percent": {"Gd 4f": 99, "the rest": 1}, "other_spins_edge_below_the_valence_band_top_eV": 0.0, "other_spins_edge_above_the_conduction_band_bottom_eV": 0.95, "top_and_bottom_have_opposite_spins": true}, "structure": {"cell": {"a": 11.133}, "sites": [["Cs", "8c", 0.25, 0.25, 0.25], ["K", "4a", 0, 0, 0], ["Gd", "4b", 0.5, 0.5, 0.5], ["Cl", "24e", 0.2626, 0, 0]], "relaxed_in": "r²SCAN+rVV10", "starting_structure": "a calculated one from the Alexandria database"}, "ground_state": {"method": "r²SCAN+rVV10", "program": "our DFT code", "energy_above_hull_meV_per_atom": 17, "magnetic_order": "ferromagnetic", "kind_of_order_is_decided_in_this_method": false}, "notes_on_the_results": {"notes": ["Part of Gd 5d lies far down, among the s bands, which pull its lower mark down to −13.1 eV, and can pull its centre too, which comes out at −3.12 eV, so neither is given as a value.", "The highest energy at which Cs 5p holds most of the states is −6.02 eV, and the next band begins 3.40 eV above that. The highest energy at which K 3p holds most of the states is −10.52 eV, and the next band begins 4.35 eV above that.", "The remaining notes are on the crystal's structure and ground state.", "Another structure of this formula, one from our own calculations in space group P2_1/c, lies 12 meV per atom below the crystal.", "The magnetic order is undecided, since the lowest states are too close to rank with confidence. The spins lie 7.9 Å or more apart and hardly couple, so they would be paramagnetic at all but the lowest temperatures."]}, "run_times": {"this_property": ["Our DFT code, r²SCAN+rVV10 single point with density of states (10 atoms, 4×4×4 k-mesh, 9×9×9 k-mesh for the density of states, spin-polarised): 37 s on 16 vCPUs (Intel Xeon)."]}}